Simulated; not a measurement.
{"formula": "TlCdMnCl5", "space_group": "C2/c", "property": "electric field gradients and quadrupole couplings", "method": {"name": "r²SCAN+U+rVV10 (U = 1.7 eV on Mn)", "program": "dft", "known_error": "In our tests on 74 crystals, none a known magnet or with a U, 83 quadrupole couplings lay typically 10% from the measured ones, but small ones can be far off, and in four salts with nearly degenerate d orbitals Fe's Mössbauer splittings were mostly 1.6 to 3 times too large."}, "notes": ["The gradients are for atoms at rest. Vzz is the tensor's principal value of largest size. A coupling is the size of eQVzz/h, for the isotope's tabulated quadrupole moment Q (Stone, IAEA, INDC(NDS)-0833, 2021). A site's number counts its element's sites in the structure's order.", "Spin–orbit coupling is left out, which can move the gradients at and beside Tl. In our tests it moved some heavy elements' by next to nothing, and Bi's in Bi₂Se₃ by over half.", "We haven't compared a gradient at Tl with measurement, so the known error doesn't cover it.", "The gradients are those of the magnetic state, whose order, uneven filling of the orbitals or slight distortion can give a site a gradient or an asymmetry that the structure's symmetry forbids. Where it makes a site's atoms differ, the largest is given. An NQR line leaves out the hyperfine field of that order, which would split it.", "The remaining notes are on the crystal's structure and ground state.", "In our tests on five chlorides and bromides, the gap in r²SCAN with a U was up to 1.5 eV too narrow.", "r²SCAN+U+rVV10 can choose the wrong magnetic order, or give one to a crystal that really has none."], "caution": "Some of these results are doubtful; see the notes after them.", "structure": {"cell": {"a": 8.628, "b": 11.829, "c": 9.249, "beta": 110.88}, "sites": [["Tl", "4e", 0, 0.3471, 0.25], ["Cd", "4a", 0, 0, 0], ["Mn", "4e", 0, 0.6816, 0.25], ["Cl", "4e", 0, 0.0841, 0.25], ["Cl", "8f", 0.1198, 0.2035, 0.6088], ["Cl", "8f", 0.1866, 0.4295, 0.9525]], "relaxed_in": "r²SCAN+U+rVV10 (U = 1.7 eV on Mn)", "starting_structure": "a calculated one from the Alexandria database"}, "values": {"sites": {"Tl": {"Vzz_1e21_V_per_m2": 11.0, "asymmetry": 0.21}, "Cd": {"Vzz_1e21_V_per_m2": -7.78, "asymmetry": 0.2}, "Mn": {"Vzz_1e21_V_per_m2": -1.89, "asymmetry": 0.85, "isotope": "55Mn", "quadrupole_coupling_size_MHz": 15.1, "highest_NQR_line_MHz": 4.1}, "Cl1": {"Vzz_1e21_V_per_m2": 10.8, "asymmetry": 0.83, "Vzz_axis": "along c", "isotope": "35Cl", "quadrupole_coupling_size_MHz": 21.3, "highest_NQR_line_MHz": 11.8}, "Cl2": {"Vzz_1e21_V_per_m2": 7.11, "asymmetry": 0.54, "Vzz_axis": "at 27° to its shortest bond (to Mn)", "isotope": "35Cl", "quadrupole_coupling_size_MHz": 14.0, "highest_NQR_line_MHz": 7.35}, "Cl3": {"Vzz_1e21_V_per_m2": 7.76, "asymmetry": 0.35, "Vzz_axis": "at 21° to its shortest bond (to Mn)", "isotope": "35Cl", "quadrupole_coupling_size_MHz": 15.3, "highest_NQR_line_MHz": 7.82}}}, "ground_state": {"method": "r²SCAN+U+rVV10", "program": "dft", "energy_above_hull_meV_per_atom": 61, "magnetic_order": "antiferromagnetic"}, "notes_on_the_results": {"notes": ["By Löwdin's projections, Cl1's p orbital along the axis of Vzz holds 1.80 electrons, and the two across it 1.92 each on average; Cl2's p orbital along the axis of Vzz holds 1.82 electrons, and the two across it 1.89 each on average; Cl3's p orbital along the axis of Vzz holds 1.82 electrons, and the two across it 1.91 each on average. These counts move charge from anions to cations, so they compare only between sites with like neighbours, and to about 0.03 electron. In our tests an imbalance of under 0.2 electron followed the gradient poorly.", "Where the asymmetry is near 1, Vzz's sign and axis say little."]}, "run_times": {"this_property": ["r²SCAN+U+rVV10 single point with electric field gradients (32 atoms, 48 k-points, spin-polarised): 68 s on 16 vCPUs (Intel Xeon).", "r²SCAN+U+rVV10 single point (32 atoms, 48 k-points, spin-polarised): 2.4 min on 16 vCPUs (Intel Xeon).", "Together these used 56 vCPU-minutes."]}}